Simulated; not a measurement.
{"formula": "SrZrN2", "space_group": "R-3m", "property": "surface energy and band edges", "of": {"face": "(1 0 -1 4)", "termination": "N, with SrZr at 0.16 Å beneath it as cut"}, "method": {"name": "r²SCAN on a slab, with HSE06 for the band edges that are marked so", "program": "dft", "known_error": "In our tests on ten faces, ionisation energies were on average 0.4 eV off in HSE06 and 0.8 in r²SCAN, and up to 1.1 and 1.7 too low (MgO), and seven faces' affinities 0.3 and 0.4 eV off on average, and up to 0.9 and 1.2; the surface energy is untested."}, "notes": ["The cut breaks 8.4 Sr–N (2.63 Å) and 8.4 Zr–N (2.28 Å) bonds per nm², for the two new faces together.", "The slab is bare and stoichiometric. A learned potential (PET-OMat) chose its cut and starting positions, from which r²SCAN relaxed it, with its middle held. A reconstruction may have been missed."], "values": {"surface_energy_J_per_m2": 0.78, "ionisation_energy_eV": 2.97, "electron_affinity_eV": 2.34, "ionisation_energy_hse06_eV": 3.32, "electron_affinity_hse06_eV": 2.14, "gap_at_face_eV": 0.63, "tensile_surface_stress_averaged_over_directions_N_per_m": 2.1, "outer_atoms_move_out_from_slab_middle_A": {"N": -0.15}}, "structure": {"cell": {"a": 3.373, "c": 17.751}, "sites": [["Sr", "3a", 0, 0, 0], ["Zr", "3b", 0, 0, 0.5], ["N", "6c", 0, 0, 0.2335]], "relaxed_in": "r²SCAN", "starting_structure": "a calculated one from the Materials Project", "slab": {"atoms": 36, "thickness_A": 22.0, "surface_cell": {"a": 3.37, "b": 7.08, "gamma": 90.0}}}, "ground_state": {"method": "r²SCAN", "program": "dft", "energy_above_hull_meV_per_atom": 0, "magnetic_order": "none"}, "notes_on_the_results": {"notes": ["The remaining notes are on the crystal's structure and ground state.", "At its size, the gap in r²SCAN is typically 20 to 40% too narrow, by our tests, and can be under half the real one."]}, "run_times": {"this_property": ["The learned potential PET-OMat, first guess at the structure, which DFT may not use (4 atoms): 10 s on 4 vCPUs (AMD EPYC).", "The learned potential PET-OMat, screening and relaxations of candidate slabs, 3 runs (at most 128 atoms): from 36 s (1 face) to 90 s (13 faces) on 16 vCPUs, summing to 2.8 min.", "r²SCAN relaxation in a fixed cell (24 atoms, 28 k-points, cell with vacuum, 5 steps): 31 s on 4 vCPUs (Intel Xeon 6975P-C).", "r²SCAN single point (24 atoms, 36 k-points, cell with vacuum): 15 s on 16 vCPUs (Intel Xeon).", "r²SCAN single point (4 atoms, 504 k-points): 6 s on 4 vCPUs (AMD EPYC 9R45).", "r²SCAN relaxation in a fixed cell, 5 runs (cell with vacuum): from 22 s (36 atoms, 28 k-points, 5 steps) to 1.9 min (40 atoms, 16 k-points, 13 steps) on 16 vCPUs (AMD EPYC), summing to 4.7 min.", "r²SCAN single point, 7 runs (cell with vacuum): from 14 s (40 atoms, 9 k-points) to 64 s (80 atoms, 20 k-points) on 16 vCPUs (AMD EPYC), summing to 3.7 min.", "r²SCAN single point, 3 runs: from 19 s (8 atoms, 300 k-points) to 20 s (8 atoms, 360 k-points) on 4 vCPUs (AMD EPYC), summing to 59 s.", "r²SCAN single point with band energies, 3 runs (cell with vacuum): from 33 s (36 atoms, 36 k-points, bands at 28 k-points) to 88 s (80 atoms, 20 k-points, bands at 17 k-points) on 16 vCPUs (AMD EPYC), summing to 2.8 min.", "r²SCAN single point with band energies, 2 runs (4 atoms, bands at 1 k-point): 5 s (256 k-points) and 6 s (432 k-points) on 4 vCPUs (AMD EPYC).", "HSE06 single point with band energies (4 atoms, 256 k-points, bands at 1 k-point): 7 s on 16 vCPUs (AMD EPYC).", "HSE06 single point, 3 runs (cell with vacuum): from 28 s (24 atoms, 15 k-points) to 1.9 min (56 atoms, 6 k-points) on 16 vCPUs (AMD EPYC), summing to 3.4 min.", "Together these used 4.8 vCPU-hours.", "These runs were for 3 cuts of its faces together."]}}